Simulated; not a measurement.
{"formula": "BaGa2O3S", "space_group": "Imm2", "property": "electric field gradients and quadrupole couplings", "method": {"name": "r²SCAN", "program": "dft", "known_error": "In our tests on 74 crystals, 83 quadrupole couplings of various elements lay typically 10% from the measured ones, and within 25% four times in five, though small ones can be far off."}, "notes": ["The gradients are for atoms at rest. Vzz is the tensor's principal value of largest size. A coupling is the size of eQVzz/h, for the isotope's tabulated quadrupole moment Q (Stone, IAEA, INDC(NDS)-0833, 2021). A site's number counts its element's sites in the structure's order.", "The remaining notes are on the crystal's structure and ground state.", "The gap in r²SCAN is typically 20 to 30% too narrow, by our tests."], "caution": "Some of these results are doubtful; see the notes after them.", "structure": {"cell": {"a": 8.957, "b": 9.911, "c": 5.509}, "sites": [["Ba", "2a", 0, 0, 0], ["Ba", "2b", 0, 0.5, 0.3278], ["Ga", "8e", 0.1951, 0.1879, 0.4879], ["O", "4d", 0, 0.2017, 0.3883], ["O", "8e", 0.2176, 0.1717, 0.8188], ["S", "4c", 0.304, 0, 0.3303]], "relaxed_in": "r²SCAN", "starting_structure": "a calculated one, made by putting other elements into a structure from the Materials Project or the Crystallography Open Database and relaxing it with the learned potential PET-OMat"}, "values": {"sites": {"Ba1": {"Vzz_1e21_V_per_m2": 13.0, "asymmetry": 0.55, "isotope": "137Ba", "quadrupole_coupling_size_MHz": 74.0, "highest_NQR_line_MHz": 38.8}, "Ba2": {"Vzz_1e21_V_per_m2": -4.29, "asymmetry": 0.2, "isotope": "137Ba", "quadrupole_coupling_size_MHz": 24.5, "highest_NQR_line_MHz": 12.3}, "Ga": {"Vzz_1e21_V_per_m2": 5.09, "asymmetry": 0.85, "Vzz_axis": "at 71° to its shortest bond (to O)", "isotope": "69Ga", "quadrupole_coupling_size_MHz": 21.1, "highest_NQR_line_MHz": 11.7}, "O1": {"Vzz_1e21_V_per_m2": 7.78, "asymmetry": 0.19, "isotope": "17O", "quadrupole_coupling_size_MHz": 4.82, "highest_NQR_line_MHz": 1.43}, "O2": {"Vzz_1e21_V_per_m2": 7.64, "asymmetry": 0.75, "isotope": "17O", "quadrupole_coupling_size_MHz": 4.73, "highest_NQR_line_MHz": 1.3}, "S": {"Vzz_1e21_V_per_m2": -8.76, "asymmetry": 0.79, "isotope": "33S", "quadrupole_coupling_size_MHz": 14.7, "highest_NQR_line_MHz": 8.07}}}, "ground_state": {"method": "r²SCAN", "program": "dft", "energy_above_hull_meV_per_atom": 14, "magnetic_order": "none"}, "notes_on_the_results": {"notes": ["By Löwdin's projections, Ga's p orbital along the axis of Vzz holds 0.49 electrons, and the two across it 0.45 each on average. These counts move charge from anions to cations, so they compare only between sites with like neighbours, and to about 0.03 electron. In our tests an imbalance of under 0.2 electron followed the gradient poorly.", "Where the asymmetry is near 1, Vzz's sign and axis say little."]}, "run_times": {"this_property": ["r²SCAN single point with electric field gradients (14 atoms, 192 k-points): 27 s on 4 vCPUs (AMD EPYC).", "r²SCAN single point (14 atoms, 192 k-points): 38 s on 4 vCPUs (AMD EPYC).", "Together these used 4.3 vCPU-minutes."]}}